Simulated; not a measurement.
{"material": "amorphous Hf₆₃Al₂₃Zr₁₄ oxide", "family": "amorphous high-κ oxides", "design": {"base": "Hf", "second": "Al", "second_percent": 23, "third": "Zr", "third_percent": 14, "fourth": null, "fourth_percent": 0, "nitrogen": 0}, "nominal_atomic_percent": {"Al": 7.97, "Hf": 21.84, "O": 65.34, "Zr": 4.85}, "method": "One cell of this glass, which learned potentials quenched from the melt and DFT then relaxed. One cell's values scatter about the glass's. Springs kept the hot anions from pairing. So fast a quench leaves more disorder than a real glass has, and the composition may really crystallise or unmix. VASP then calculated the cells in r²SCAN+rVV10 at one k-point, without spin. A cell counts as relaxed if no force is over 0.15 eV/Å. A learned potential proposes how the ions follow a strain or a field, and directions in which it slides are pinned. That can leave one cell's modulus a fifth too high. The moduli are Voigt's averages, an upper bound. Neighbours are counted within 1.32 times the cation's usual distance to its three nearest anions, and their means are over the cations. The mean bond length averages each kind of bond's median. The formation energy is from the elements' crystals and molecules, whose runs had their own cutoff and k-meshes, with no correction. The electrons' responses are plain r²SCAN's. The spectrum is of independent electrons on a finer mesh, with the empty bands raised by HSE06's shift. Tauc's line is fitted where α is 30,000 to 200,000 per cm, and no gap is given where it ends well below the cells' lowest transitions. The index is at 633 nm, from ε∞ in a finite field, with that spectrum's dispersion.", "check_against_measurements": {"summary": "Against measurements on dense films and bulk glasses of oxides and oxynitrides, this method's mean error, and its root-mean-square error in a change, were: density 1% low and 5% (45 cases); Young's modulus 18% low and 21% (29 cases); index 1% high and 3% (34 cases); dielectric constant κ 3% low and 37% (76 cases); Tauc gap 13% low and 23% (31 cases, and 1 with no value). Over amorphous materials of all sorts, they were 1% high and 2% for 50 bond lengths, and 1% high and 13% for 53 coordination numbers. No formation energy or thermal conductivity was compared.", "properties": {"density": {"bar": "met", "least_change_taken_as_resolved": "12%"}, "Young's modulus": {"bar": "missed, with an error in a change of 21% (23% among films), against a bar of 11% and 64% for predicting no change", "least_change_taken_as_resolved": "26%"}, "refractive index": {"bar": "missed, with an error in a change of 4.1% among films, against a bar of 3.5% and 19% for predicting no change", "least_change_taken_as_resolved": "7%"}, "dielectric constant κ": {"bar": "missed, with an error in a change of 37% (45% among films), against a bar of 15% and 90% for predicting no change", "least_change_taken_as_resolved": "57%"}, "Tauc gap": {"bar": "missed, with an error in a change of 23%, against a bar of 9% and 39% for predicting no change", "least_change_taken_as_resolved": "26%"}, "mean bond length": {"bar": "missed, with an error in a change of 2.7% among films, against a bar of 2% and 22% for predicting no change", "least_change_taken_as_resolved": "4%"}, "mean coordination number": {"bar": "missed, with an error in a change of 13% (15% among films), against a bar of 10% and 69% for predicting no change", "least_change_taken_as_resolved": "17%"}}}, "atoms_in_the_cell": {"Al": 8, "Hf": 22, "O": 66, "Zr": 5}, "density_g_per_cm3": 7.681, "youngs_modulus_gpa": 147.931, "mean_coordination": 5.914, "mean_bond_length_angstrom": 2.05, "formation_energy_ev_per_atom": -3.601, "static_dielectric_constant": 16.441, "refractive_index": 2.032, "tauc_gap_ev": 5.401, "bulk_modulus_gpa": 138.107, "shear_modulus_gpa": 55.972, "electronic_dielectric_constant": 4.014, "hse06_gap_between_levels_at_gamma_ev": 5.368, "failures": [], "structure_from_the_learned_potential": {"cubic_cell_side_angstrom": 10.707, "positions_angstrom": {"Al": [[9.517, 7.107, 7.072], [10.08, 8.284, 1.95], [2.476, 8.417, 2.053], [7.627, 3.263, 0.382], [2.467, 1.466, 10.227], [8.007, 5.632, 2.397], [1.541, 8.867, 7.296], [10.44, 6.134, 4.152]], "Hf": [[2.94, 5.35, 3.803], [4.083, 8.827, 9.432], [7.309, 0.43, 10.191], [5.039, 3.181, 1.688], [0.083, 10.228, 10.279], [8.981, 0.612, 2.298], [10.271, 1.42, 7.818], [0.276, 3.893, 1.438], [4.413, 6.438, 1.146], [1.881, 0.705, 5.607], [9.31, 4.98, 9.361], [1.572, 0.806, 2.503], [7.359, 8.14, 0.143], [4.215, 8.31, 6.104], [6.362, 5.677, 8.83], [2.619, 4.47, 9.757], [10.025, 9.416, 5.254], [4.715, 2.193, 5.019], [7.821, 1.961, 5.368], [4.658, 1.479, 8.129], [0.847, 7.189, 10.137], [0.298, 4.25, 6.495]], "O": [[6.1, 7.383, 1.743], [1.593, 3.002, 0.144], [5.69, 9.798, 3.004], [3.666, 8.695, 0.764], [4.401, 5.116, 8.747], [8.496, 7.396, 1.948], [7.353, 6.224, 3.999], [8.933, 3.512, 6.023], [9.695, 5.153, 2.866], [1.094, 5.231, 4.873], [7.924, 6.383, 10.124], [8.489, 1.683, 0.672], [4.608, 4.932, 2.744], [3.33, 7.105, 2.774], [0.56, 5.209, 10.396], [3.53, 3.86, 5.057], [9.198, 4.126, 0.468], [8.556, 8.503, 6.482], [9.863, 8.371, 10.69], [6.948, 4.314, 1.676], [6.189, 0.818, 5.79], [2.698, 1.596, 4.019], [10.153, 3.462, 8.29], [8.154, 5.855, 7.658], [0.309, 7.962, 6.416], [6.103, 8.595, 5.374], [10.418, 6.539, 8.494], [6.479, 3.5, 5.042], [0.516, 10.408, 6.87], [5.255, 1.829, 3.133], [5.86, 5.835, 6.794], [6.121, 2.1, 0.288], [3.427, 2.624, 9.211], [0.761, 2.322, 6.258], [10.532, 10.067, 1.792], [1.022, 1.06, 9.058], [7.944, 9.936, 1.116], [1.748, 4.789, 2.345], [2.795, 6.612, 10.33], [1.013, 7.714, 1.444], [8.505, 9.722, 3.821], [0.476, 0.081, 4.203], [6.586, 0.905, 8.37], [1.213, 8.966, 9.125], [10.687, 2.042, 2.243], [5.506, 7.264, 9.935], [9.261, 0.438, 9.286], [3.593, 0.099, 9.349], [3.641, 1.061, 6.463], [3.625, 6.503, 5.478], [8.838, 0.48, 6.427], [5.685, 9.904, 10.706], [1.981, 4.67, 7.655], [4.984, 3.125, 7.031], [2.599, 9.428, 5.799], [3.075, 7.957, 7.825], [9.576, 5.906, 5.702], [1.693, 0.197, 0.547], [8.254, 1.873, 3.548], [10.444, 7.881, 3.765], [7.531, 9.218, 9.049], [2.835, 9.923, 2.803], [4.141, 4.528, 0.409], [5.185, 9.282, 7.69], [3.531, 1.627, 1.247], [7.337, 3.987, 9.42]], "Zr": [[3.947, 4.885, 6.816], [7.074, 9.85, 7.092], [6.955, 8.388, 3.495], [4.573, 10.545, 1.636], [7.502, 5.13, 5.709]]}}, "structure_relaxed_by_dft": {"cubic_cell_side_angstrom": 10.693, "positions_angstrom": {"Al": [[9.502, 7.096, 7.057], [10.074, 8.282, 1.944], [2.482, 8.416, 2.056], [7.606, 3.246, 0.372], [2.464, 1.462, 10.215], [7.978, 5.634, 2.379], [1.544, 8.851, 7.288], [10.42, 6.126, 4.138]], "Hf": [[2.935, 5.348, 3.806], [4.086, 8.815, 9.43], [7.306, 0.42, 10.173], [5.026, 3.181, 1.684], [0.078, 10.223, 10.272], [8.974, 0.616, 2.3], [10.259, 1.415, 7.805], [0.257, 3.893, 1.439], [4.405, 6.431, 1.148], [1.88, 0.709, 5.601], [9.296, 4.972, 9.347], [1.581, 0.825, 2.497], [7.356, 8.125, 0.139], [4.207, 8.29, 6.112], [6.346, 5.662, 8.821], [2.606, 4.463, 9.749], [10.022, 9.412, 5.248], [4.702, 2.178, 5.011], [7.812, 1.963, 5.346], [4.66, 1.484, 8.129], [0.843, 7.185, 10.124], [0.29, 4.243, 6.484]], "O": [[6.106, 7.344, 1.747], [1.577, 2.995, 0.144], [5.716, 9.78, 2.977], [3.674, 8.679, 0.772], [4.389, 5.108, 8.742], [8.492, 7.396, 1.952], [7.337, 6.209, 3.992], [8.923, 3.51, 6.012], [9.669, 5.15, 2.85], [1.087, 5.218, 4.861], [7.904, 6.355, 10.124], [8.48, 1.674, 0.659], [4.597, 4.915, 2.745], [3.324, 7.099, 2.779], [0.536, 5.21, 10.392], [3.532, 3.854, 5.05], [9.176, 4.1, 0.459], [8.545, 8.49, 6.464], [9.848, 8.349, 10.679], [6.927, 4.311, 1.657], [6.183, 0.806, 5.775], [2.71, 1.605, 4.022], [10.127, 3.452, 8.272], [8.144, 5.847, 7.653], [0.309, 7.952, 6.404], [6.088, 8.578, 5.368], [10.404, 6.53, 8.479], [6.46, 3.488, 5.037], [0.525, 10.395, 6.866], [5.242, 1.8, 3.116], [5.841, 5.841, 6.79], [6.107, 2.086, 0.278], [3.415, 2.628, 9.197], [0.764, 2.32, 6.253], [10.522, 10.059, 1.783], [1.016, 1.051, 9.06], [7.953, 9.915, 1.106], [1.742, 4.791, 2.336], [2.791, 6.601, 10.32], [1.021, 7.72, 1.44], [8.506, 9.728, 3.818], [0.482, 0.082, 4.192], [6.588, 0.898, 8.353], [1.212, 8.957, 9.109], [10.671, 2.043, 2.245], [5.495, 7.256, 9.925], [9.246, 0.418, 9.259], [3.598, 0.107, 9.358], [3.636, 1.06, 6.468], [3.601, 6.492, 5.477], [8.838, 0.488, 6.409], [5.685, 9.881, 0.001], [1.966, 4.663, 7.656], [4.988, 3.117, 7.031], [2.601, 9.412, 5.796], [3.069, 7.933, 7.824], [9.555, 5.901, 5.684], [1.7, 0.19, 0.551], [8.242, 1.906, 3.52], [10.43, 7.873, 3.756], [7.524, 9.195, 9.036], [2.845, 9.927, 2.8], [4.14, 4.52, 0.404], [5.177, 9.269, 7.687], [3.518, 1.646, 1.242], [7.318, 3.968, 9.399]], "Zr": [[3.929, 4.875, 6.813], [7.062, 9.839, 7.076], [6.962, 8.376, 3.501], [4.576, 10.553, 1.64], [7.484, 5.123, 5.702]]}}, "run_times": ["melt and quench on the learned potential PET-MAD-S 1.6 (with VASP's single points, to correct its pressure), 6 runs (101 atoms): 6,302 to 6,696 s each on 4 vCPUs (AMD EPYC).", "r²SCAN+rVV10 relaxation in VASP, 6 runs (101 atoms): 355 to 884 s each on 16 vCPUs (AMD EPYC, Intel Xeon).", "r²SCAN response to a field in VASP, 4 runs (101 atoms): 807 to 2,130 s each on 16 vCPUs (AMD EPYC, Intel Xeon).", "r²SCAN+rVV10 force constants in VASP, 4 runs (101 atoms): 501 to 893 s each on 16 vCPUs (AMD EPYC, Intel Xeon).", "r²SCAN+rVV10 elastic constants in VASP, 6 runs (101 atoms): 1,163 to 1,566 s each on 16 vCPUs (AMD EPYC).", "HSE06 levels in VASP, 4 runs (101 atoms): 251 to 369 s each on 16 vCPUs (AMD EPYC).", "r²SCAN optical spectrum in VASP, 4 runs (101 atoms): 706 to 952 s each on 16 vCPUs (AMD EPYC)."]}